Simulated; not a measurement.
{"formula": "YCu3", "space_group": "Pmmn", "property": "optical response and colour of a metal", "method": {"name": "r²SCAN", "program": "dft", "known_error": "In our tests on 21 metals, its reflectance near 633 nm missed the measured one by 4 percentage points in the median, but by 19 to 28 in copper, TiN and AuAl₂, and in an earlier test by 38 in VN."}, "notes": ["The spectrum is that of independent particles, without local fields or spin–orbit coupling. The free electrons' damping isn't calculated, but taken as 0.1 eV. The transitions between bands are smeared by 0.1 eV, and their lifetimes, which would smooth peaks and dips, are left out.", "A reflectance is a flat surface's at normal incidence, and the colour is that of its mirror reflection in daylight. They and ε are means over polarisations. The film is free-standing and has that mean ε, and the sunlight is AM1.5G. The sphere is far smaller than the wavelength, and a value for a range is a mean over photon energy.", "r²SCAN puts the filled d bands of Cu too high, so any transitions from them begin too low, in a true metal by some tenths of an eV.", "The lowest plasmon is taken as the first energy at which ε₁ rises through zero with an ε₂ under 2, or under 5 if that zero is sharp. The strongest peak of energy loss can lie far higher. Over 8 eV ε₁ often grazes zero, so the plasmon can be many eV wide, and another zero could have counted. Its energy hasn't been tested against measurement."], "caution": "The crystal's structure or ground state is in some doubt; see the notes after the results.", "values": {"unscreened_plasma_energy_of_free_electrons_eV": 4.91, "least_unscreened_plasma_energy_over_polarisations_eV": 3.54, "polarisation_of_plasmon_and_onset": "along a", "lowest_plasmon_eV": 12.56, "interband_onset_eV": null, "reflectance_percent": {"450 nm": 50, "550 nm": 63, "633 nm": 71, "650 nm": 72}, "permittivity_at_633_nm": {"ε1": -12, "ε2": 11}, "interband_ε2": {"0.5 eV": 74, "0.75 eV": 66, "1 eV": 42, "1.25 eV": 29, "1.5 eV": 21, "2 eV": 10, "3 eV": 8.1, "5 eV": 5.7}, "plasmonic_quality_−ε1/ε2_at_633_nm": 1.1, "colour_CIELAB": {"L*": 83, "a*": 2, "b*": 12, "C*": 12}, "sunlight_absorbed_by_an_opaque_piece_percent": 30, "daylight_through_a_10_nm_film_percent": 39, "width_of_hyperbolic_range_eV": 0.0, "absorption_of_a_small_sphere_in_water_um2_per_um3": {"400 to 700 nm": 26, "700 to 1350 nm": 3.5}, "mean_interband_ε2_from_800_to_2500_nm": 45}, "structure": {"origin_choice": 2, "cell": {"a": 4.167, "b": 5.867, "c": 5.401}, "sites": [["Y", "2a", 0.25, 0.25, 0.1186], ["Cu", "2b", 0.25, 0.75, 0.286], ["Cu", "4e", 0.25, 0.0357, 0.6238]], "relaxed_in": "r²SCAN", "starting_structure": "a calculated one from the Alexandria database"}, "ground_state": {"method": "r²SCAN", "program": "dft", "energy_above_hull_meV_per_atom": 49, "magnetic_order": "none"}, "notes_on_the_results": {"notes": ["The free electrons' plasma energy is 4.91 eV (5.8 along a, 5.1 along b and 3.5 along c). The plasmon is given for light polarised along a, where the crystal conducts best. With the transitions between bands, the lowest plasmon lies at 12.56 eV, where that polarisation's ε₁ rises through zero and ε₂, with the free electrons' part, is 0.93.", "For light polarised along a, the ε₂ of the transitions between bands is already over 1 at 0.3 eV, the lowest energy that is looked at, so no onset is given. A clear window, in which it stays under 1 just above the plasmon, is looked for only where the plasmon lies under 5 eV.", "At 633 nm, depending on the polarisation, it reflects 69% along a, 70% along b and 72% along c, a contrast of 3 points.", "The absorption of a small sphere of it in water has no strong, clear peak between 0.5 and 5 eV, but rises to 81 μm² per μm³ by 5 eV. The sphere's plasmon needs ε₁ near −3.5 and a small ε₂.", "From 0.43 eV to 0.68 eV, ε₁ is negative for one polarisation and positive for another. But to count as hyperbolic it has to be larger in size than ε₂ in both, and no such range is 0.05 eV wide. Within that stretch it comes nearest at 0.55 eV, where ε is −120 + 81i along a, −61 + 96i along b and 13 + 86i along c.", "The remaining notes are on the crystal's structure and ground state.", "Learned potentials relaxed some other structures of this formula and put them higher, and DFT didn't calculate them, so one may still be lower."]}, "run_times": {"this_property": ["r²SCAN single point with independent-particle optics (8 atoms, 480 k-points, 240-point k-mesh for the optics, 120 bands, k·p interpolation between the k-points): 1.7 min on 4 vCPUs (Intel Xeon)."]}}